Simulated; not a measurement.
{"formula": "GdNi2Sn2", "space_group": "P4/nmm", "property": "shifts of the vibrations at Γ with pressure", "method": {"name": "harmonic modes at Γ, from force constants by displacements in r²SCAN, in cells with 2% less and more volume, with the shape and atoms relaxed, in the same magnetic order", "program": "The DFT code, with our own scripts for the modes and their slopes", "known_error": "In our only test on a metal, Sb, the slope was nearly twice the measured one, while in 14 insulators without moments, half of 62 measured slopes, all under 10 cm⁻¹ per GPa, were met within 0.4."}, "notes": ["A Grüneisen parameter is −d ln ν/d ln V, and a slope is that times the frequency over the bulk modulus, both at zero pressure and 0 K.", "A line whose frequency is imaginary or zero is given no shift.", "In our tests, two codes' Grüneisen parameters differed by up to 0.15 for lines above 170 cm⁻¹, and mostly by up to 0.4 for those from 90 to 150, and none under 90 was compared. For a line near 90 cm⁻¹ that pressure softens fast, they were −5.9 and −4.4.", "The magnetic order lowers the symmetry, and so splits some lines. Their means are given.", "A negative frequency is an imaginary one.", "The k-points can move a metal's low modes far: in our tests a denser mesh raised one by half in one metal, and made a large imaginary one real in another.", "The values leave out spin–orbit coupling.", "The remaining notes are on the crystal's structure and ground state.", "r²SCAN can choose the wrong magnetic order in a metal."], "caution": "Some of these results are doubtful; see the notes after them.", "values": {"highest_mode_slope_cm-1_per_GPa": null, "highest_mode_gruneisen_parameter": null, "least_gruneisen_parameter_of_modes_from_50_cm-1": null, "modes": [{"frequency_cm-1": -27, "symmetry": "Eg", "allowed_in": "Raman", "gruneisen_parameter": null, "slope_cm-1_per_GPa": null, "kinetic_energy_and_motion": "Sn 45%, Ni 38%, Gd 17%"}, {"frequency_cm-1": 52, "symmetry": "Eu", "allowed_in": "infrared", "gruneisen_parameter": null, "slope_cm-1_per_GPa": null, "kinetic_energy_and_motion": "Sn 59%, Ni 31%"}, {"frequency_cm-1": 79, "symmetry": "A1g", "allowed_in": "Raman", "gruneisen_parameter": null, "slope_cm-1_per_GPa": null, "kinetic_energy_and_motion": "Gd 100%"}, {"frequency_cm-1": 82, "symmetry": "Eg", "allowed_in": "Raman", "gruneisen_parameter": null, "slope_cm-1_per_GPa": null, "kinetic_energy_and_motion": "Gd 57%, Ni 24%, Sn 19%"}, {"frequency_cm-1": 90, "symmetry": "A2u", "allowed_in": "infrared", "gruneisen_parameter": null, "slope_cm-1_per_GPa": null, "kinetic_energy_and_motion": "Gd 66%, Sn 18%, Ni 16%"}, {"frequency_cm-1": 103, "symmetry": "Eu", "allowed_in": "infrared", "gruneisen_parameter": null, "slope_cm-1_per_GPa": null, "kinetic_energy_and_motion": "Gd 58%, Sn 22%, Ni 20%"}, {"frequency_cm-1": 105, "symmetry": "Eg", "allowed_in": "Raman", "gruneisen_parameter": null, "slope_cm-1_per_GPa": null, "kinetic_energy_and_motion": "Ni 45%, Sn 31%, Gd 25%"}, {"frequency_cm-1": 113, "symmetry": "B1g", "allowed_in": "Raman", "gruneisen_parameter": null, "slope_cm-1_per_GPa": null, "kinetic_energy_and_motion": "Sn 100%"}, {"frequency_cm-1": 128, "symmetry": "A2u", "allowed_in": "infrared", "gruneisen_parameter": null, "slope_cm-1_per_GPa": null, "kinetic_energy_and_motion": "Sn 77%, Ni 20%"}, {"frequency_cm-1": 133, "symmetry": "A1g", "allowed_in": "Raman", "gruneisen_parameter": null, "slope_cm-1_per_GPa": null, "kinetic_energy_and_motion": "Sn 75%, Ni 25%"}, {"frequency_cm-1": 158, "symmetry": "B1g", "allowed_in": "Raman", "gruneisen_parameter": null, "slope_cm-1_per_GPa": null, "kinetic_energy_and_motion": "Ni 100%"}, {"frequency_cm-1": 200, "symmetry": "Eu", "allowed_in": "infrared", "gruneisen_parameter": null, "slope_cm-1_per_GPa": null, "kinetic_energy_and_motion": "Ni 66%, Sn 34%"}, {"frequency_cm-1": 200, "symmetry": "A2u", "allowed_in": "infrared", "gruneisen_parameter": null, "slope_cm-1_per_GPa": null, "kinetic_energy_and_motion": "Ni 70%, Sn 30%"}, {"frequency_cm-1": 213, "symmetry": "Eg", "allowed_in": "Raman", "gruneisen_parameter": null, "slope_cm-1_per_GPa": null, "kinetic_energy_and_motion": "Sn 50%, Ni 49%"}, {"frequency_cm-1": 216, "symmetry": "Eu", "allowed_in": "infrared", "gruneisen_parameter": null, "slope_cm-1_per_GPa": null, "kinetic_energy_and_motion": "Ni 60%, Sn 39%"}, {"frequency_cm-1": 229, "symmetry": "Eg", "allowed_in": "Raman", "gruneisen_parameter": null, "slope_cm-1_per_GPa": null, "kinetic_energy_and_motion": "Sn 56%, Ni 44%"}, {"frequency_cm-1": 246, "symmetry": "A2u", "allowed_in": "infrared", "gruneisen_parameter": null, "slope_cm-1_per_GPa": null, "kinetic_energy_and_motion": "Ni 71%, Sn 29%"}, {"frequency_cm-1": 249, "symmetry": "A1g", "allowed_in": "Raman", "gruneisen_parameter": null, "slope_cm-1_per_GPa": null, "kinetic_energy_and_motion": "Ni 75%, Sn 25%"}], "bulk_modulus_GPa": 108, "percent_change_of_axes_for_1_percent_of_volume": {"a": 0.36, "c": 0.27}}, "structure": {"origin_choice": 2, "cell": {"a": 4.365, "c": 10.104}, "sites": [["Gd", "2c", 0.25, 0.25, 0.2373], ["Ni", "2a", 0.75, 0.25, 0], ["Ni", "2c", 0.25, 0.25, 0.629], ["Sn", "2b", 0.75, 0.25, 0.5], ["Sn", "2c", 0.25, 0.25, 0.8741]], "relaxed_in": "r²SCAN", "starting_structure": "a calculated one from the Open Quantum Materials Database"}, "ground_state": {"method": "r²SCAN", "program": "dft", "energy_above_hull_meV_per_atom": 0, "magnetic_order": "antiferromagnetic"}, "notes_on_the_results": {"notes": ["If it's really a metal, free electrons largely hide the infrared lines.", "An imaginary frequency means that in r²SCAN the crystal would distort along that vibration. Moving the atoms along the vibration at 27i cm⁻¹ would lower the space group to C2/m or P2_1/m, or further, depending on how its components are combined.", "No shift counts as a value, since the structure is unstable as calculated.", "Its harmonic spectrum, by frozen waves, has a mode of 33i cm⁻¹ at Z, so the crystal may distort at 0 K, and all of this is for the undistorted structure. r²SCAN can invent an imaginary mode in a magnetic metal: in our test it gave a stable ferromagnet (hcp Co) a large one, in two programs."]}, "run_times": {"this_property": ["r²SCAN relaxation in a fixed cell, 6 runs (20 atoms, 256 k-points, spin-polarised): from 88 s (2 steps) to 2.0 min (3 steps) on 16 vCPUs (AMD EPYC), summing to 11 min.", "r²SCAN finite-difference Γ-point phonons with their ground state, 3 runs (20 atoms, 256 k-points, spin-polarised): 41 to 92 min each on 16 vCPUs (AMD EPYC), summing to 3.4 h.", "Together these used 58 vCPU-hours."]}}